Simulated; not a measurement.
{"formula": "Sc4IrAu2Zn", "space_group": "R-3m", "property": "Bader charges", "method": {"name": "r²SCAN, with Bader's analysis of the density", "program": "our DFT code", "known_error": "In our tests on over 100 crystals, our DFT code's and VASP's mean charges of an element differed by 0.01 e in the median, and by about 0.3 e at most, in perchlorates, where our DFT code's match a calculation with all the electrons."}, "notes": ["A Bader charge is not an oxidation state: in a salt it's usually smaller, and in an alloy it also counts how the atoms share the space.", "Our own script averages the atoms' charges, and gives any maximum of the density on a bond between two like atoms of a non-metal or metalloid to those atoms.", "Electrons between the atoms, as in an electride, count as an atom's unless the density has a maximum there.", "The values leave out spin–orbit coupling."], "values": {"mean_charges_e": {"Sc": 1.61, "Ir": -2.15, "Au": -1.77, "Zn": -0.74}, "mean_basin_volumes_Å3": {"Sc": 10.9, "Ir": 28.6, "Au": 27.7, "Zn": 20.5}}, "structure": {"cell": {"a": 4.714, "c": 23.075}, "sites": [["Sc", "6c", 0, 0, 0.1194], ["Sc", "6c", 0, 0, 0.3704], ["Ir", "3a", 0, 0, 0], ["Au", "6c", 0, 0, 0.2424], ["Zn", "3b", 0, 0, 0.5]], "relaxed_in": "r²SCAN", "starting_structure": "a calculated one from the Alexandria database"}, "ground_state": {"method": "r²SCAN", "program": "our DFT code", "energy_above_hull_meV_per_atom": 18, "magnetic_order": "none"}, "run_times": {"this_property": ["Our DFT code, r²SCAN single point with Bader charges (8 atoms, 784 k-points): 26 s on 4 vCPUs (AMD EPYC)."]}}